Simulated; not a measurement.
{"material": "amorphous Si₈₇Al₁₃ oxynitride with 22% N", "nominal_atomic_percent": {"Al": 4.74, "N": 13.98, "O": 49.57, "Si": 31.71}, "how_its_cells_were_made": "The learned potential PET-MAD-S 1.6 cooled 6 melts of about 100 atoms (starting temperature 3700 to 4500 K) at 81 to 99 K/ps, with its pressure corrected to DFT's, to 45% of their starting temperature, and then to 300 K in a few ps. VASP, in r²SCAN+rVV10 without spin, then relaxed each glass's atoms and volume at 0 K. Springs kept the hot anions from pairing. So fast a quench leaves more disorder than a real glass has, and the composition may really crystallise or unmix.", "cell": "Number 3 of 6. One cell's values scatter about the glass's.", "atoms_in_the_cell": {"Al": 5, "N": 15, "O": 51, "Si": 33}, "structure": {"method": "A learned potential's quench, last relaxed in r²SCAN+rVV10 by our DFT code.", "cubic_cell_side_angstrom": 11.026, "positions_angstrom": {"Al": [[0.4, 10.98, 2.77], [6.31, 9.26, 5.87], [2.27, 4.26, 2.86], [1.43, 0.69, 5.67], [10.71, 0.83, 8.08]], "N": [[1.37, 0.65, 1.24], [0.59, 6.39, 9.22], [9.48, 2.11, 7.58], [5.01, 4.37, 3.5], [5.51, 3.38, 0.81], [7.77, 3.11, 9.99], [8.81, 2.4, 4.45], [4.99, 4.79, 6.33], [2.37, 4.11, 4.68], [9.42, 4.82, 8.19], [0.77, 7.42, 1.12], [0.39, 2.26, 5.63], [5.42, 7.74, 6.55], [5.41, 10.37, 4.74], [3.23, 0.71, 6.17]], "O": [[2.21, 8.03, 3.32], [4.98, 2.23, 7.53], [8.55, 0.66, 10.37], [8.17, 9.12, 10.25], [7.47, 0.13, 3.3], [6.9, 5.86, 2.02], [3.67, 0.38, 8.95], [0.97, 3.36, 1.87], [10.07, 2.6, 0.28], [3.63, 6.44, 4.84], [8.67, 7.45, 8.39], [10.67, 5.16, 0.43], [5.08, 10.29, 2.14], [9.44, 0.26, 5.72], [5.15, 10.04, 7.17], [3.68, 8.03, 1.24], [6.22, 6.57, 4.5], [2.49, 2.48, 8.09], [0.72, 1.11, 9.59], [10.7, 9.49, 2.34], [10.43, 7.27, 3.71], [0.75, 11.01, 7.11], [8.99, 7.54, 1.58], [0.89, 4.71, 6.95], [7.54, 6.62, 10.64], [2.46, 2.64, 10.78], [3.14, 9.04, 5.57], [4.7, 9.83, 10.73], [7.3, 5.9, 6.88], [7.84, 4.78, 4.18], [10.6, 4.53, 4.66], [9.49, 4.11, 2.39], [9.53, 10.38, 8.26], [10.03, 0.95, 2.65], [2.05, 9.89, 10.34], [1.25, 7.18, 5.59], [3.6, 8.68, 8.67], [7.93, 2.0, 1.64], [2.58, 5.71, 2.01], [7.91, 9.3, 6.42], [6.11, 8.16, 9.06], [9.74, 6.54, 6.15], [7.21, 3.42, 7.35], [0.53, 3.68, 9.31], [10.58, 10.13, 10.65], [10.44, 8.96, 5.89], [5.46, 4.25, 9.1], [3.23, 2.79, 2.22], [1.43, 0.01, 4.11], [5.38, 1.67, 3.08], [6.36, 8.28, 1.24]], "Si": [[10.72, 7.49, 5.3], [0.14, 4.98, 8.38], [6.49, 5.34, 3.49], [0.94, 10.93, 10.81], [4.96, 3.04, 2.33], [8.53, 3.33, 8.29], [3.51, 9.97, 9.66], [8.56, 1.33, 3.05], [1.62, 2.55, 9.42], [6.19, 3.62, 10.41], [8.79, 6.18, 7.38], [9.17, 10.29, 9.9], [10.46, 7.95, 2.22], [7.48, 7.11, 1.18], [9.74, 1.87, 5.82], [5.95, 6.26, 6.09], [2.05, 2.15, 1.24], [2.6, 7.7, 4.87], [4.94, 9.07, 1.11], [0.85, 3.87, 5.54], [5.83, 0.11, 3.31], [8.52, 2.07, 0.13], [10.51, 3.8, 1.23], [3.92, 4.82, 4.92], [0.4, 6.42, 10.82], [5.02, 8.53, 7.93], [3.62, 1.38, 7.65], [7.6, 7.79, 9.52], [4.07, 10.37, 5.77], [9.36, 9.93, 6.55], [9.22, 3.99, 3.98], [5.63, 3.7, 7.52], [2.36, 7.31, 1.89]]}}, "density": {"method": "The volume that VASP's r²SCAN+rVV10 gave after the learned potential's quench.", "known_error": "It was 4% from the measured density (root mean square) in 45 oxide glasses and dense films.", "g_per_cm3": 2.59}, "thermal_conductivity": {"method": "Calculated by the harmonic theory of Allen and Feldman, in r²SCAN+rVV10 without spin, by our plane-wave PAW DFT code. That relaxed the cell's atoms again at its volume, to 0.003 eV/Å, and found its force constants by perturbation theory, at 500 eV and Γ. They were interpolated to 4×4×4 wavevectors, with the long-ranged forces of the Born charges. A mode's diffusivity sums its couplings to the others by the heat flux, and we gave that sum's delta function a Gaussian's standard deviation of 1.5 meV, which is four spacings of the lower half of the modes. The modes have Bose–Einstein statistics, and the structure is frozen at every temperature. Anharmonicity, the long free paths of sound waves, any electrons' heat and a film's interfaces are left out.", "known_error": "It usually reads low, and it failed its check on films. For about 55 bulk oxide glasses at room temperature, it gave a median 0.8 of the measured value, and 0.65 to 1.1 for eight in ten. About a quarter of those were measured as diffusivities, which we multiplied by our own heat capacities. For 19 oxide and nitride films the median was 0.8 too, but that range was 0.5 to 1.6, and it predicted the changes between one laboratory's films no better than assuming none. In–Zn and In–Ga–Zn oxides read 0.45 to 0.75, and no oxide of Hf or Zr could be checked. Other temperatures are nearly unchecked, and the cold values can be much lower still, as Si₃N₄'s was at 100 K.", "at_300_k_w_per_m_k": 1.09, "along_x_y_and_z_at_300_k_w_per_m_k": [1.11, 0.957, 1.19], "by_temperature_w_per_m_k": {"100 K": 0.483, "150 K": 0.712, "200 K": 0.876, "250 K": 0.997, "300 K": 1.09, "400 K": 1.21, "500 K": 1.29, "600 K": 1.34}}, "dielectric_response": {"method": "Perturbation theory in r²SCAN+rVV10 by our DFT code, on a shifted 2×2×2 mesh, with the ions' part from the harmonic modes at Γ. One soft mode can dominate that part in a cell.", "known_error": "These weren't themselves checked against measurements. In 356 oxide cells both constants were a median 2% above those of a method in VASP, whose static constant erred by about 25% against measured oxides. That one was 1.6 to 1.8 times too high for five of nine films with much La or Zr, and only 0.4 to 0.6 of the four highest measured constants, those of Nb₂O₅, SrTa₂O₆, LaLuO₃ and a bismuth borate.", "electronic_dielectric_constant": 2.69, "static_dielectric_constant": 5.49, "mean_born_charges_e": {"Al": 2.61, "N": -2.06, "O": -1.77, "Si": 3.29}}, "run_times": ["r²SCAN+rVV10 relaxation, perturbation theory with a field and Allen–Feldman sums in our DFT code (104 atoms): 388 s on 16 vCPUs (AMD EPYC)."]}